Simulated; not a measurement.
{"formula": "C10H15AuClOP", "space_group": "P-1", "property": "Mössbauer parameters", "of": {"nucleus": "197Au"}, "method": {"name": "r²SCAN+rVV10", "program": "dft", "known_error": "Those of linear gold(I) were 11 to 38% too small, and those of square-planar gold(III) up to 1.9 mm/s off, most of all where the measured one is near zero."}, "notes": ["Spin–orbit coupling is left out, which can move the gradients at and beside Au. In our tests it moved some heavy elements' by next to nothing, and Bi's in Bi₂Se₃ by over half.", "The line was fitted to shifts from −1.47 to +2.45 mm/s, so one outside that range may be further off.", "The remaining notes are on the crystal's structure and ground state.", "In a crystal of molecules, the gap in r²SCAN+rVV10 was typically 35 to 45% narrower than by G₀W₀ in our tests."], "structure": {"cell": {"a": 6.242, "b": 9.772, "c": 9.784, "alpha": 94.86, "beta": 91.6, "gamma": 105.41}, "sites": [["Au", "2i", 0.2142, 0.0369, 0.1288], ["H", "2i", 0.0422, 0.7677, 0.253], ["H", "2i", 0.0004, 0.4827, 0.2996], ["H", "2i", 0.0451, 0.3938, 0.049], ["H", "2i", 0.119, 0.7483, 0.4993], ["H", "2i", 0.206, 0.8195, 0.842], ["H", "2i", 0.2104, 0.4885, 0.4277], ["H", "2i", 0.2649, 0.6067, 0.2979], ["H", "2i", 0.2864, 0.3399, 0.0067], ["H", "2i", 0.2888, 0.1573, 0.8205], ["H", "2i", 0.3063, 0.5221, 0.0555], ["H", "2i", 0.3975, 0.4728, 0.7652], ["H", "2i", 0.4168, 0.6552, 0.8092], ["H", "2i", 0.4436, 0.5926, 0.6368], ["H", "2i", 0.4787, 0.1331, 0.4036], ["H", "2i", 0.4487, 0.8883, 0.3499], ["C", "2i", 0.0278, 0.2213, 0.5334], ["C", "2i", 0.0704, 0.2096, 0.6714], ["C", "2i", 0.1743, 0.1932, 0.4363], ["C", "2i", 0.1788, 0.4983, 0.319], ["C", "2i", 0.2224, 0.4127, 0.0749], ["C", "2i", 0.2572, 0.1688, 0.7131], ["C", "2i", 0.2674, 0.3941, 0.226], ["C", "2i", 0.364, 0.1545, 0.4788], ["C", "2i", 0.4048, 0.1424, 0.6169], ["C", "2i", 0.4829, 0.5814, 0.7441], ["P", "2i", 0.1219, 0.2092, 0.2572], ["O", "2i", 0.1378, 0.7994, 0.7473], ["Cl", "2i", 0.3175, 0.8342, 0.0383]], "relaxed_in": "r²SCAN+rVV10", "starting_structure": "a measured one from the Crystallography Open Database"}, "values": {"sites": {"Au": {"isomer_shift_mm_per_s": null, "quadrupole_splitting_mm_per_s": -5.72, "Vzz_1e21_V_per_m2": -53.8, "asymmetry": 0.15, "Vzz_axis": "along its bonds to Cl and P"}}}, "ground_state": {"method": "r²SCAN+rVV10", "program": "dft", "energy_above_hull_meV_per_atom": 91, "magnetic_order": "none"}, "notes_on_the_results": {"notes": ["The parameters are for atoms at rest. Velocities are for the γ ray of 77.3 keV. The splitting has the sign of eQVzz, for the ground level's tabulated quadrupole moment Q of +547 mb (Stone, IAEA, INDC(NDS)-0833, 2021).", "At Au the isomer shift comes out as +3.84 mm/s.", "By Löwdin's projections in the DFT code, Au's d orbitals hold 9.66 electrons, and dxy + dx²−y² − (dxz + dyz)/2 − dz² is +0.25, with z along the axis of Vzz. These counts move charge from anions to cations, so they compare only between sites with like neighbours, and to about 0.03 electron. A positive imbalance makes Vzz more positive, but uneven p orbitals, which aren't counted, often outweigh it.", "The isomer shift is against a source in Pt, from the density at the nucleus by a straight line that is fitted to the measured shifts of 12 sites. It misses those by nearly a fifth of their range, so the shift isn't given as a value.", "The remaining notes are on the crystal's structure and ground state.", "Its volume ends 6% smaller than in the measured structure from which it began. The calculation leaves out thermal and zero-point expansion."]}, "run_times": {"this_property": ["r²SCAN+rVV10 single point with electric field gradients (58 atoms, 72 k-points): 1.9 min on 4 vCPUs (Intel Xeon).", "r²SCAN+rVV10 single point (58 atoms, 72 k-points): 26 s on 16 vCPUs (AMD EPYC).", "Together these used 14 vCPU-minutes."]}}